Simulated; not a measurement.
{"formula": "Y2Ru3Si", "space_group": "R-3m", "property": "magnetic ground state among collinear orders", "method": {"name": "r²SCAN", "program": "dft", "known_error": "On metals with no moment on V to Ni or in an f shell in our tests, it told rightly whether a magnet has a net moment or is an antiferromagnet in 4 of 7, gave moments to 7 of 18 that have no magnetic order, and made weak magnets' moments several times too large. Its competing phases and elements may have used any of our builds. Put on one zero, their energies agreed within 0.13 meV per atom in nine of ten, but about one magnetic run in fifty ended in another state."}, "notes": ["The moments are spins alone, and a site's is that within a sphere whose radius is about 0.4 of its atom's shortest bond.", "r²SCAN can give a metal moments that are too large, or that the real one lacks, and can choose the wrong order."], "caution": "Some of these results are doubtful; see the notes after them.", "structure": {"cell": {"a": 5.481, "c": 11.969}, "sites": [["Y", "6c", 0, 0, 0.3721], ["Ru", "9d", 0.5, 0, 0.5], ["Si", "3a", 0, 0, 0]], "relaxed_in": "r²SCAN", "starting_structure": "a calculated one from the Alexandria database"}, "values": {"magnetic_order": "antiferromagnetic", "kind_of_order_is_decided_in_this_method": false, "net_moment_μB_per_formula_unit": 0.0, "site_moments_μB": {"Ru": [0.54, -0.54]}, "list_of_orders": [{"order": "the ground state's order (spins opposed in all of the Ru–Ru pairs at 4.33 Å and none at 4.73 Å)", "energy_meV_per_magnetic_atom": -1.9}, {"order": "parallel spins", "energy_meV_per_magnetic_atom": 0}, {"order": "spins opposed in none of the Ru–Ru pairs at 4.33 Å and all at 4.73 Å (0.2 μB on only 2/3 of the Ru)", "energy_meV_per_magnetic_atom": 17.1}, {"order": "spins opposed in all of the Ru–Ru pairs at 4.33 Å and all at 4.73 Å (0.2 μB on only 2/3 of the Ru)", "energy_meV_per_magnetic_atom": 17.5}]}, "ground_state": {"method": "r²SCAN", "program": "dft", "energy_above_hull_meV_per_atom": 58}, "notes_on_the_results": {"notes": ["By their coarse meshes of k-points, the list's energies can be several meV off.", "The magnetic order is undecided, since the lowest states are too close to rank with confidence. One of them has a net moment of 1.7 μB per formula unit, and the values are for another. Spins are parallel out to 2.74 Å, and opposed in all of the Ru–Ru pairs at 4.29 Å and in none at 4.75 Å. The spins form alternating (001) layers, 4.0 Å apart.", "This is the lowest state found from nine collinear starts. The list's distances and energies, per Ru, are from rougher runs with fewer k-points, on the structure relaxed from parallel spins. With the two compared states relaxed and with the full k-points, this state lies 0.6 meV per Ru below parallel spins. The list leaves out the state without moments, which lies at +17.7.", "The ground state leaves out spin–orbit coupling, which is strong on Ru, and can change or remove the moments, and with them the order and any gap."]}}